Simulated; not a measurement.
{"formula": "SrCa2(TeO3)3", "space_group": "P2_1", "property": "electric field gradients and quadrupole couplings", "method": {"name": "r²SCAN", "program": "dft", "known_error": "In our tests on 74 crystals, 83 quadrupole couplings of various elements lay typically 10% from the measured ones, and within 25% four times in five, though small ones can be far off."}, "notes": ["The gradients are for atoms at rest. Vzz is the tensor's principal value of largest size. A coupling is the size of eQVzz/h, for the isotope's tabulated quadrupole moment Q (Stone, IAEA, INDC(NDS)-0833, 2021). A site's number counts its element's sites in the structure's order.", "Spin–orbit coupling is left out, which can move the gradients at and beside Te. In our tests it moved some heavy elements' by next to nothing, and Bi's in Bi₂Se₃ by over half.", "The remaining notes are on the crystal's structure and ground state.", "The gap in r²SCAN is typically 20 to 30% too narrow, by our tests."], "caution": "Some of these results are doubtful; see the notes after them.", "structure": {"cell": {"a": 8.726, "b": 5.718, "c": 11.349, "beta": 109.95}, "sites": [["Sr", "2a", 0.0057, 0, 0.1392], ["Ca", "2a", 0.0205, 0.9427, 0.6155], ["Ca", "2a", 0.302, 0.9937, 0.9482], ["Te", "2a", 0.2585, 0.4967, 0.1712], ["Te", "2a", 0.3072, 0.9174, 0.4798], ["Te", "2a", 0.3325, 0.4389, 0.7534], ["O", "2a", 0.0773, 0.4323, 0.2172], ["O", "2a", 0.1598, 0.1483, 0.4845], ["O", "2a", 0.1629, 0.2394, 0.7538], ["O", "2a", 0.1714, 0.7312, 0.0522], ["O", "2a", 0.1819, 0.6822, 0.5158], ["O", "2a", 0.2038, 0.2553, 0.0514], ["O", "2a", 0.2358, 0.7094, 0.7911], ["O", "2a", 0.2655, 0.8826, 0.3095], ["O", "2a", 0.4633, 0.3389, 0.9137]], "relaxed_in": "r²SCAN", "starting_structure": "a calculated one from the Materials Project"}, "values": {"sites": {"Sr": {"Vzz_1e21_V_per_m2": -3.57, "asymmetry": 0.39, "isotope": "87Sr", "quadrupole_coupling_size_MHz": 26.3, "highest_NQR_line_MHz": 4.33}, "Ca1": {"Vzz_1e21_V_per_m2": -1.36, "asymmetry": 0.88, "isotope": "43Ca", "quadrupole_coupling_size_MHz": 1.34, "highest_NQR_line_MHz": 0.263}, "Ca2": {"Vzz_1e21_V_per_m2": 2.96, "asymmetry": 0.68, "isotope": "43Ca", "quadrupole_coupling_size_MHz": 2.92, "highest_NQR_line_MHz": 0.596}, "Te1": {"Vzz_1e21_V_per_m2": -46.1, "asymmetry": 0.2}, "Te2": {"Vzz_1e21_V_per_m2": -42.0, "asymmetry": 0.14}, "Te3": {"Vzz_1e21_V_per_m2": -45.4, "asymmetry": 0.03}, "O1": {"Vzz_1e21_V_per_m2": 11.3, "asymmetry": 0.21, "Vzz_axis": "towards a neighbouring Te", "isotope": "17O", "quadrupole_coupling_size_MHz": 6.97, "highest_NQR_line_MHz": 2.07}, "O2": {"Vzz_1e21_V_per_m2": 10.6, "asymmetry": 0.19, "Vzz_axis": "towards a neighbouring Te", "isotope": "17O", "quadrupole_coupling_size_MHz": 6.55, "highest_NQR_line_MHz": 1.95}, "O3": {"Vzz_1e21_V_per_m2": 10.5, "asymmetry": 0.15, "Vzz_axis": "towards a neighbouring Te", "isotope": "17O", "quadrupole_coupling_size_MHz": 6.52, "highest_NQR_line_MHz": 1.95}, "O4": {"Vzz_1e21_V_per_m2": 11.5, "asymmetry": 0.15, "Vzz_axis": "towards a neighbouring Te", "isotope": "17O", "quadrupole_coupling_size_MHz": 7.09, "highest_NQR_line_MHz": 2.12}, "O5": {"Vzz_1e21_V_per_m2": 10.7, "asymmetry": 0.13, "Vzz_axis": "towards a neighbouring Te", "isotope": "17O", "quadrupole_coupling_size_MHz": 6.63, "highest_NQR_line_MHz": 1.98}, "O6": {"Vzz_1e21_V_per_m2": 9.79, "asymmetry": 0.12, "Vzz_axis": "towards a neighbouring Te", "isotope": "17O", "quadrupole_coupling_size_MHz": 6.06, "highest_NQR_line_MHz": 1.81}, "O7": {"Vzz_1e21_V_per_m2": 10.3, "asymmetry": 0.24, "Vzz_axis": "towards a neighbouring Te", "isotope": "17O", "quadrupole_coupling_size_MHz": 6.37, "highest_NQR_line_MHz": 1.89}, "O8": {"Vzz_1e21_V_per_m2": 10.6, "asymmetry": 0.36, "Vzz_axis": "towards a neighbouring Te", "isotope": "17O", "quadrupole_coupling_size_MHz": 6.53, "highest_NQR_line_MHz": 1.91}, "O9": {"Vzz_1e21_V_per_m2": 9.69, "asymmetry": 0.37, "Vzz_axis": "towards a neighbouring Te", "isotope": "17O", "quadrupole_coupling_size_MHz": 6.0, "highest_NQR_line_MHz": 1.75}}}, "ground_state": {"method": "r²SCAN", "program": "dft", "energy_above_hull_meV_per_atom": 6, "magnetic_order": "none"}, "notes_on_the_results": {"notes": ["By Löwdin's projections, O1's p orbital along the axis of Vzz holds 1.46 electrons, and the two across it 1.79 each on average; O4's p orbital along the axis of Vzz holds 1.46 electrons, and the two across it 1.78 each on average; O5's p orbital along the axis of Vzz holds 1.47 electrons, and the two across it 1.79 each on average. These counts move charge from anions to cations, so they compare only between sites with like neighbours, and to about 0.03 electron. In our tests such counts followed large changes of a gradient, but not always those of about 10%.", "Where the asymmetry is near 1, Vzz's sign and axis say little."]}, "run_times": {"this_property": ["r²SCAN single point with electric field gradients (30 atoms, 80 k-points): 26 s on 16 vCPUs (AMD EPYC).", "r²SCAN single point (30 atoms, 80 k-points): 43 s on 16 vCPUs (AMD EPYC).", "Together these used 18 vCPU-minutes."]}}